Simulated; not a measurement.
{"formula": "Ag5AuTe3", "space_group": "C2/c", "property": "electric field gradients and quadrupole couplings", "method": {"name": "r²SCAN", "program": "dft", "known_error": "These runs use's own PAW data, which differ from the ground state's."}, "notes": ["The gradients are for atoms at rest. Vzz is the tensor's principal value of largest size. A coupling is the size of eQVzz/h, for the isotope's tabulated quadrupole moment Q (Stone, IAEA, INDC(NDS)-0833, 2021). A site's number counts its element's sites in the structure's order.", "Spin–orbit coupling is left out, which can move the gradients at and beside Au and Te. In our tests it moved some heavy elements' by next to nothing, and Bi's in Bi₂Se₃ by over half.", "The remaining notes are on the crystal's structure and ground state.", "r²SCAN puts Cu's and Ag's filled d levels too high, so such a compound's gap is typically 0.6 to 1.1 eV too narrow, and can close."], "structure": {"cell": {"a": 14.924, "b": 6.066, "c": 9.98, "beta": 104.74}, "sites": [["Ag", "4e", 0, 0.2425, 0.25], ["Ag", "8f", 0.1635, 0.2492, 0.636], ["Ag", "8f", 0.1686, 0.239, 0.1442], ["Au", "4e", 0, 0.7325, 0.25], ["Te", "4a", 0, 0, 0], ["Te", "8f", 0.1676, 0.4992, 0.8811]], "relaxed_in": "r²SCAN", "starting_structure": "a calculated one from the Alexandria database"}, "values": {"sites": {"Ag1": {"Vzz_1e21_V_per_m2": 0.82, "asymmetry": 0.64}, "Ag2": {"Vzz_1e21_V_per_m2": 3.97, "asymmetry": 0.2}, "Ag3": {"Vzz_1e21_V_per_m2": 5.11, "asymmetry": 0.34}, "Au": {"Vzz_1e21_V_per_m2": -6.83, "asymmetry": 0.18, "Vzz_axis": "at 30° to its shortest bond (to Te)", "isotope": "197Au", "quadrupole_coupling_size_MHz": 90.3, "highest_NQR_line_MHz": 45.4}, "Te1": {"Vzz_1e21_V_per_m2": 31.1, "asymmetry": 0.32}, "Te2": {"Vzz_1e21_V_per_m2": -16.4, "asymmetry": 0.36}}}, "ground_state": {"method": "r²SCAN", "program": "dft", "energy_above_hull_meV_per_atom": 73, "magnetic_order": "none"}, "notes_on_the_results": {"notes": ["By Löwdin's projections in the DFT code, Au's d orbitals hold 9.83 electrons, and dxy + dx²−y² − (dxz + dyz)/2 − dz² is +0.02, with z along the axis of Vzz. These counts move charge from anions to cations, so they compare only between sites with like neighbours, and to about 0.03 electron. A positive imbalance makes Vzz more positive, but uneven p orbitals, which aren't counted, often outweigh it.", "The gradient at Au is less sure than the known error says. Those of linear gold(I) were 11 to 38% too small, and those of square-planar gold(III) up to 1.9 mm/s off, most of all where the measured one is near zero.", "At Ag1, Ag2, Ag3, Te1 and Te2, a coarser mesh of k-points may change the gradient by up to a quarter, or by 0.04 × 10²¹ V/m² where it is small."]}, "run_times": {"this_property": ["r²SCAN single point with electric field gradients (18 atoms, 512 k-points): 86 s on 16 vCPUs (Intel Xeon).", "r²SCAN single point with electric field gradients on a coarser k-mesh as a check (18 atoms, 240 k-points): 76 s on 16 vCPUs (Intel Xeon).", "r²SCAN single point (18 atoms, 240 k-points): 46 s on 16 vCPUs (AMD EPYC).", "Together these used 55 vCPU-minutes."]}}